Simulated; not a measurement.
{"formula": "Cu2GeS3", "space_group": "Cc", "property": "sound speeds, the Debye temperature, and rough estimates of the thermal conductivity", "method": {"name": "Christoffel's equation for sound, starting from the crystal as relaxed in vdW-DF3-opt2", "program": "VASP 6.6.1", "run_in": "vdW-DF3-opt2", "by_quantity": ["Debye temperature, longitudinal speed of sound, transverse speed of sound: vdW-DF3-opt2, from the elastic constants"], "in_general": "The elastic constants, from strained cells in the ground state's own method, give the speeds and the Debye temperature. Cahill's model gives the conductivity of a glass, and Slack's formula a rough one for the crystal, with no scattering calculated and the anharmonicity guessed from Poisson's ratio. In our test on 51 measured crystals, with r²SCAN's elastic constants, Slack's was typically off by a factor of 2.6, either way. The ground state's own program gives the stresses. Our own scripts fit the elastic constants to them, and apply the published formulas."}, "structure": {"cell": {"a": 6.444, "b": 11.244, "c": 6.482, "beta": 109.07}, "sites": [["Cu", "4a", 0, 0.0841, 0], ["Cu", "4a", 0.0075, 0.2521, 0.4999], ["Ge", "4a", 0.0216, 0.4124, 0.0187], ["S", "4a", 0.3798, 0.0832, 0.1317], ["S", "4a", 0.3828, 0.2485, 0.6281], ["S", "4a", 0.3883, 0.4151, 0.1259]], "relaxed_in": "vdW-DF3-opt2", "starting_structure": "a calculated one from the Materials Project"}, "values": {"longitudinal_sound_speed_of_a_polycrystal_in_km/s": 5.23, "shear_sound_speed_of_a_polycrystal_in_km/s": 2.72, "Debye_mean_of_the_sound_speeds_in_km/s": 3.01, "highest_sound_speed_in_any_direction_in_km/s": 5.66, "lowest_sound_speed_in_any_direction_in_km/s": 2.14, "acoustic_impedance_of_a_polycrystal_in_MRayl": 23.2, "Debye_temperature_from_the_elastic_constants_in_K": 339, "least_lattice_thermal_conductivity_at_300_K_by_Cahill's_model_in_W/(m_K)": 0.77, "lattice_thermal_conductivity_at_300_K_by_Slack's_formula_in_W/(m_K)": 2.9}, "notes_on_the_results": {"notes": ["Sound, from the elastic constants by VASP's vdW-DF3-opt2: in a polycrystal 5.23 km/s lengthwise and 2.72 in shear, from a bulk modulus of 77.3 GPa, a shear modulus of 32.8 GPa and a density of 4.43 g/cm³. Its acoustic impedance is 23.2 MRayl.", "The three waves' speeds in km/s are 5.53, 2.93 and 2.44 along a; 5.51, 3.17 and 2.14 along b; 5.30, 2.80 and 2.46 along c. Over all directions they range from 2.14 to 5.66.", "Debye temperature: 339 K, from a mean speed of 3.01 km/s, which is over the single crystal's directions and weights the slowest waves most.", "Cahill's model gives 0.77 W/(m K) at 300 K for the conductivity that its lattice would have as a glass, which is roughly the least that it could have.", "Slack's formula gives 2.9 W/(m K) at 300 K, for 12 atoms in the primitive cell and a Grüneisen parameter of 1.86, which is only guessed from Poisson's ratio, 0.31. No scattering of phonons was calculated."]}, "run_times": {"this_calculation": ["The learned potential PET-OMat, finite-difference Hessian to precondition DFT's relaxation, 8 runs (12 atoms): 8 to 9 s each on 4 vCPUs (AMD EPYC), summing to 71 s.", "VASP, vdW-DF3-opt2 relaxation in a fixed cell for the elastic constants, 8 runs (12 atoms, 9×9×9 k-mesh): from 12 min (2 steps) to 41 min (3 steps) on 16 vCPUs, summing to 3.6 h.", "Together these used 58 vCPU-hours."]}}